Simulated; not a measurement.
{"formula": "Ca3PbS4", "space_group": "Pmmm", "property": "orbital make-up of the electronic states", "method": {"name": "r²SCAN, with Löwdin's projections of the states", "program": "our DFT code", "known_error": "In our tests on 61 crystals, our DFT code and VASP agreed within 0.05 eV on a centre and 1 point on a share nine times in ten, but another choice of orbitals often changes a share by 10 to 60% of itself, and typically moves a centre by 0.1 eV, or by 0.3 for an early metal's d and 0.7 for a metal's p."}, "notes": ["Our DFT code projects the states on free atoms' orbitals, made orthogonal by Löwdin's method, and our own script averages over energy, so counts and shares are approximate.", "A shell's centre is the mean energy of the middle 80% of its filled states, over all its element's atoms, and its marks are the means around their 10% and 90% points. Its count includes its share of the bonds, so a formally empty shell has one too.", "Energies are from the valence-band top, and states are counted down to −17 eV. A shell may have gaps between its marks, so its centre is a mean and needn't be a level. Weight in a distant band can pull a mark far out, and the centre too.", "The shares of the highest filled and the lowest empty state are means over any states that are degenerate with them. Those within 0.3 eV can differ, since a flatter band nearby can outweigh that state.", "The rest of the states lies in shells that aren't named, such as most elements' outer s, or in no orbital, as between the atoms. Most metals' empty p shells aren't projected on, so their neighbours' counts and shares take in part of that weight.", "The empty d shell of Ca is projected on for the shares, and not for the counts.", "The d shell of Ca is wide enough to take in part of the neighbours' states, so its weight in the filled states can be too high.", "These states are calculated without spin–orbit coupling, which would split Pb 6p.", "The remaining notes are on the crystal's structure and ground state.", "The gap in r²SCAN is typically 20 to 30% too narrow, by our tests.", "With spin–orbit coupling a gap in r²SCAN is usually too narrow, so it needn't be nearer the real one than the gap without."], "structure": {"cell": {"a": 4.074, "b": 5.782, "c": 8.195}, "sites": [["Ca", "1a", 0, 0, 0], ["Ca", "2t", 0.5, 0.5, 0.2471], ["Pb", "1c", 0, 0, 0.5], ["S", "1e", 0, 0.5, 0], ["S", "1g", 0, 0.5, 0.5], ["S", "2s", 0.5, 0, 0.238]], "relaxed_in": "r²SCAN", "starting_structure": "a calculated one, made by putting other elements into a structure from the Materials Project or the Crystallography Open Database and relaxing it with the learned potential PET-OMat"}, "values": {"filled_shells": {"Pb 6s": {"electrons_per_atom": 1.9, "centre_eV": -6.84, "lower_mark_eV": -9.9, "upper_mark_eV": -0.9}, "Pb 6p": {"electrons_per_atom": 1.6, "centre_eV": null, "lower_mark_eV": null, "upper_mark_eV": -2.1}, "S 3p": {"electrons_per_atom": 5.2, "centre_eV": -2.38, "lower_mark_eV": -3.6, "upper_mark_eV": -1.4}}, "shares_within_0.3_eV_of_the_valence_band_top_percent": {"S 3p": 61, "Pb 6s": 26, "Ca 3d": 9, "Pb 6p": 1, "the rest": 2}, "shares_within_0.3_eV_of_the_conduction_band_bottom_percent": {"Ca 3d": 81, "Pb 6p": 6, "S 3p": 2, "the rest": 10}, "shares_of_the_highest_filled_state_percent": {"S 3p": 63, "Pb 6s": 28, "Ca 3d": 7, "the rest": 2}, "shares_of_the_lowest_empty_state_percent": {"Ca 3d": 89, "S 3p": 1, "the rest": 10}}, "ground_state": {"method": "r²SCAN", "program": "our DFT code", "energy_above_hull_meV_per_atom": 17, "magnetic_order": "none"}, "notes_on_the_results": {"notes": ["Part of Pb 6p lies far down, among the s bands, which pull its lower mark down to −12.3 eV, and can pull its centre too, which comes out at −4.54 eV, so neither is given as a value."]}, "run_times": {"this_property": ["Our DFT code, r²SCAN single point with density of states, 2 runs (8 atoms, 90 k-points, 980-point k-mesh for the density of states): 7 to 18 s each on 16 vCPUs.", "Of these, the runs added for the analysis of the shells (methods run: r²SCAN) used 4.8 vCPU-minutes.", "Of these, the runs added for the analysis of the band edges (methods run: r²SCAN) used 1.9 vCPU-minutes.", "A calculation may also rest on runs that weren't added for it."]}}